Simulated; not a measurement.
{"formula": "Ca2MnVO6", "space_group": "P2_1/m", "property": "orbital make-up of the electronic states", "method": {"name": "r²SCAN+U (U = 1.7 eV on Mn and 1 eV on V), with Löwdin's projections of the states", "program": "our DFT code", "known_error": "In our tests on eleven compounds of Cr to Ni, VASP's U, which acts on other orbitals than our DFT code's, gave the d states 1 to 9 points more of the valence edge, in one made the lowest empty state another band's, and moved the d states' centre up by up to 0.4 eV and the anion's p down by up to 0.6 in the five where those were compared, while another choice of orbitals often changes a share by 10 to 60% of itself."}, "notes": ["Our DFT code projects the states on free atoms' orbitals, made orthogonal by Löwdin's method, and our own script averages over energy, so counts and shares are approximate.", "A shell's centre is the mean energy of the middle 80% of its filled states, over all its element's atoms, and its marks are the means around their 10% and 90% points. Its count includes its share of the bonds, so a formally empty shell has one too.", "What a shell has below the lowest energy that is counted, as in the 2s bands of N, O and F, is left out, so its count can be short.", "Energies are from the valence-band top, and states are counted down to −12 eV. A shell may have gaps between its marks, so its centre is a mean and needn't be a level. Weight in a distant band can pull a mark far out, and the centre too.", "The U lowers the filled states of the shell that it acts on and raises the empty ones, so these figures depend on its size.", "The shares of the highest filled and the lowest empty state are means over any states that are degenerate with them. Those within 0.3 eV can differ, since a flatter band nearby can outweigh that state.", "The rest of the states lies in shells that aren't named, such as most elements' outer s, or in no orbital, as between the atoms. Most metals' empty p shells aren't projected on, so their neighbours' counts and shares take in part of that weight.", "The empty d shell of Ca is projected on for the shares, and not for the counts.", "The d shell of Ca is wide enough to take in part of the neighbours' states, so its weight in the filled states can be too high.", "The remaining notes are on the crystal's structure and ground state.", "In our tests on oxides, the gap in r²SCAN with a U missed measured ones by 0.5 eV on average, and was about as often too wide as too narrow.", "r²SCAN+U can choose the wrong magnetic order, or give one to a crystal that really has none."], "caution": "The crystal's structure or ground state is in some doubt; see the notes after the results.", "values": {"filled_shells": {"Mn 3d": {"electrons_per_atom": 4.9, "centre_eV": -3.71, "lower_mark_eV": -5.7, "upper_mark_eV": -0.8}, "V 3d": {"electrons_per_atom": 2.8, "centre_eV": -4.55, "lower_mark_eV": -5.8, "upper_mark_eV": -2.2}, "O 2p": {"electrons_per_atom": 5.1, "centre_eV": -3.16, "lower_mark_eV": -5.4, "upper_mark_eV": -1.3}}, "shares_within_0.3_eV_of_the_valence_band_top_percent": {"O 2p": 48, "Mn 3d": 39, "V 3d": 7, "Ca 3d": 1, "the rest": 5}, "shares_within_0.3_eV_of_the_conduction_band_bottom_percent": {"V 3d": 67, "O 2p": 21, "Mn 3d": 9, "Ca 3d": 1, "the rest": 2}, "shares_of_the_highest_filled_state_percent": {"O 2p": 50, "Mn 3d": 39, "V 3d": 6, "Ca 3d": 1, "the rest": 5}, "shares_of_the_lowest_empty_state_percent": {"V 3d": 64, "O 2p": 17, "Mn 3d": 15, "Ca 3d": 2, "the rest": 2}}, "structure": {"cell": {"a": 5.352, "b": 7.405, "c": 5.499, "beta": 93.03}, "sites": [["Ca", "2e", 0.0052, 0.25, 0.4448], ["Ca", "2e", 0.4903, 0.25, 0.9519], ["Mn", "2a", 0, 0, 0], ["V", "2d", 0.5, 0, 0.5], ["O", "2e", 0.5794, 0.25, 0.5197], ["O", "2e", 0.9226, 0.25, 0.0143], ["O", "4f", 0.2293, 0.0395, 0.6846], ["O", "4f", 0.2985, 0.041, 0.2118]], "relaxed_in": "r²SCAN+U (U = 1.7 eV on Mn and 1 eV on V)", "starting_structure": "a guess, made by putting other elements into a known structure and scaling its cell"}, "ground_state": {"method": "r²SCAN+U", "program": "our DFT code", "energy_above_hull_meV_per_atom": 65, "magnetic_order": "antiferromagnetic"}, "notes_on_the_results": {"notes": ["The remaining notes are on the crystal's structure and ground state.", "The electrons with a U may settle in several states, and this is the lowest that a search found in this cell."]}, "run_times": {"this_property": ["Our DFT code, r²SCAN+U single point with density of states, 2 runs (40 atoms, 72 k-points, 440-point k-mesh for the density of states, spin-polarised): 4.2 to 5.0 min each on 16 vCPUs (AMD EPYC).", "Of these, the runs added for the analysis of the shells (methods run: r²SCAN+U) used 67 vCPU-minutes.", "Of these, the runs added for the analysis of the band edges (methods run: r²SCAN+U) used 81 vCPU-minutes.", "A calculation may also rest on runs that weren't added for it."]}}